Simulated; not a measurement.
{"formula": "MnInF4", "space_group": "P-1", "property": "band gap", "method": {"name": "HSE06, without phonons or spin–orbit coupling", "program": "dft", "known_error": "We have no test on such magnets, and in our tests on 44 magnetic insulators of 3d metals HSE06 missed the measured gap by 0.7 eV on average."}, "notes": ["Whether the gap is direct is judged in the zone of the magnetic cell, which is twice as large as the crystal's primitive cell and folds its bands.", "Excitations within a partly filled d shell can absorb light far below this gap.", "HSE06 with spin–orbit coupling isn't set up here for magnets.", "Spin–orbit coupling, which is left out, may change this gap.", "The remaining notes are on the crystal's structure and ground state.", "r²SCAN+U can choose the wrong magnetic order, or give one to a crystal that really has none."], "values": {"band_gap_eV": 3.18, "gap_type": "indirect", "least_direct_gap_eV": 3.23, "band_gap_with_spin_orbit_eV": null, "sizes_of_the_largest_moments_within_atomic_spheres_μB": {"Mn": 4.26}}, "structure": {"cell": {"a": 5.142, "b": 5.072, "c": 6.855, "alpha": 106.76, "beta": 111.11, "gamma": 99.29}, "sites": [["Mn", "1a", 0, 0, 0], ["Mn", "1e", 0.5, 0.5, 0], ["In", "2i", 0.1961, 0.7278, 0.4948], ["F", "2i", 0.0655, 0.0718, 0.7251], ["F", "2i", 0.1213, 0.6256, 0.8991], ["F", "2i", 0.4318, 0.2396, 0.1935], ["F", "2i", 0.4955, 0.7914, 0.3511]], "relaxed_in": "r²SCAN+U (U = 1.7 eV on Mn)", "starting_structure": "a calculated one from the Alexandria database"}, "ground_state": {"method": "r²SCAN+U", "program": "dft", "energy_above_hull_meV_per_atom": 54, "band_gap_eV": 2.4, "magnetic_order": "antiferromagnetic"}, "run_times": {"this_property": ["HSE06 single point with band energies (24 atoms, 24 k-points, bands at 5 k-points, spin-polarised): 47 s on 16 vCPUs (AMD EPYC)."]}}